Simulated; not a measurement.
{"material": "amorphous Si₄₆N₃₄C₂₀ at 2.736 g/cm³", "nominal_atomic_percent": {"C": 20.0, "N": 34.0, "Si": 46.0}, "how_its_cells_were_made": "Learned potentials (NEPs) cooled 6 melts of about 100 atoms (starting temperature 4000 to 4600 K) at 8.7 to 160 K/ps, at the stated density. Of several coolings of each, the amorphous one of lowest energy was annealed by the learned potential PET-MAD. The amorphous ones were 6 from the NEP fitted to PBEsol. VASP, in r²SCAN+rVV10 without spin, then relaxed each glass's atoms at 0 K. Springs hindered gas molecules from forming while it was hot. The density is an input. So fast a quench leaves far more dangling bonds than a real film has, and the composition may really crystallise or unmix.", "cell": "Number 2 of 6. One cell's values scatter about the glass's.", "atoms_in_the_cell": {"C": 20, "N": 34, "Si": 46}, "structure": {"method": "A learned potential's quench, last relaxed in r²SCAN+rVV10 by our DFT code.", "cubic_cell_side_angstrom": 10.682, "positions_angstrom": {"C": [[7.36, 7.87, 2.96], [1.52, 3.51, 0.41], [3.34, 9.12, 0.38], [3.31, 2.55, 4.42], [8.12, 0.37, 2.7], [2.64, 6.1, 6.1], [6.92, 2.28, 0.32], [4.01, 1.55, 1.42], [1.86, 6.93, 1.46], [2.23, 9.63, 6.13], [5.91, 9.84, 0.92], [7.45, 5.69, 5.35], [5.02, 0.56, 9.31], [5.51, 7.89, 5.77], [2.3, 2.03, 8.24], [6.93, 5.12, 2.08], [4.19, 9.11, 3.05], [6.33, 2.82, 3.4], [0.43, 8.97, 9.98], [1.57, 4.44, 3.47]], "N": [[4.88, 7.02, 1.76], [4.01, 4.37, 1.9], [8.79, 3.33, 4.72], [8.56, 10.22, 10.47], [6.92, 4.07, 8.39], [0.76, 7.29, 4.18], [10.67, 0.79, 9.06], [8.39, 8.85, 5.01], [5.06, 1.63, 6.93], [1.13, 4.63, 8.38], [9.37, 9.76, 7.62], [1.32, 10.17, 6.98], [9.85, 6.18, 2.53], [10.45, 1.24, 0.96], [4.75, 5.11, 4.75], [8.29, 0.86, 5.45], [10.53, 2.32, 6.82], [9.27, 4.83, 7.09], [4.82, 5.72, 7.74], [0.05, 1.61, 3.93], [9.18, 3.1, 1.81], [5.54, 0.28, 4.62], [7.8, 1.35, 8.43], [0.7, 7.51, 7.22], [7.46, 7.03, 8.08], [5.12, 8.31, 8.86], [10.02, 8.92, 2.12], [5.16, 5.64, 10.2], [6.8, 9.87, 7.22], [2.64, 6.93, 9.17], [9.51, 3.3, 9.53], [8.46, 7.44, 0.37], [4.32, 3.18, 9.4], [3.32, 10.25, 5.64]], "Si": [[9.03, 0.21, 8.91], [4.38, 6.77, 9.1], [4.28, 1.21, 5.44], [7.81, 2.84, 9.33], [3.06, 4.52, 4.73], [8.59, 9.26, 3.24], [2.11, 1.81, 1.21], [7.44, 3.34, 1.86], [3.42, 7.89, 1.86], [8.21, 6.46, 9.64], [4.2, 10.36, 1.64], [1.56, 2.45, 3.51], [7.19, 7.51, 4.82], [10.25, 2.95, 0.41], [4.51, 6.25, 6.07], [5.35, 4.52, 8.89], [5.11, 1.93, 10.6], [6.27, 0.67, 7.9], [7.04, 1.13, 4.14], [1.73, 6.19, 7.81], [1.58, 7.61, 5.67], [7.39, 0.31, 0.89], [2.17, 3.47, 9.29], [5.83, 8.4, 2.15], [0.32, 7.51, 2.51], [6.25, 8.27, 7.53], [2.23, 4.85, 1.72], [9.67, 1.52, 2.49], [4.69, 9.4, 4.79], [1.97, 7.97, 10.46], [8.22, 6.52, 1.95], [4.46, 2.81, 2.77], [10.3, 3.77, 7.95], [5.26, 5.46, 1.26], [4.0, 1.74, 8.31], [8.29, 10.01, 6.28], [7.66, 5.39, 7.34], [4.87, 9.55, 10.05], [9.61, 2.04, 5.32], [9.11, 4.81, 5.34], [9.5, 8.86, 0.38], [0.77, 0.28, 10.54], [6.37, 4.66, 4.09], [0.08, 5.58, 3.95], [0.9, 1.18, 7.64], [0.23, 9.02, 7.96]]}}, "density": {"method": "It's an input.", "g_per_cm3": 2.74}, "pressure": {"method": "The static pressure at that density, in r²SCAN+rVV10 by our DFT code.", "known_error": "It was within 1.5 GPa of VASP's in 19 films. It depends on the quench, and isn't a prediction of a deposited film's stress.", "caution": "Some of these results are doubtful; see the notes after them.", "gpa": -10.2, "notes_on_the_results": {"caution": ["At this density the quenched network is strongly stretched, so the values below aren't those of a film that is free of stress."]}}, "thermal_conductivity": {"method": "Calculated by the harmonic theory of Allen and Feldman, in r²SCAN+rVV10 without spin, by our plane-wave PAW DFT code. That relaxed the cell's atoms again at its volume, to 0.003 eV/Å, and found its force constants by perturbation theory, at 500 eV and the k-point (¼, ¼, ¼). They were interpolated to 4×4×4 wavevectors, with the long-ranged forces of the Born charges. A mode's diffusivity sums its couplings to the others by the heat flux, and we gave that sum's delta function a Gaussian's standard deviation of 1.7 meV, which is four spacings of the lower half of the modes. The modes have Bose–Einstein statistics, and the structure is frozen at every temperature. Anharmonicity, the long free paths of sound waves, any electrons' heat and a film's interfaces are left out.", "known_error": "It failed its check, and can read far too low. For 17 films of silicon nitride, silicon and carbon at room temperature, it gave a median 0.7 of the measured value, and 0.4 to 1.0 for eight in ten. It told them apart no better than one constant does. Hydrogenated silicon came out at a third of the measured value, and a bulk diamond-like carbon at under a tenth. Three carbon films read 0.8 to 1.5 at room temperature, and 0.4 to 0.9 at 100 K.", "cautions": ["Some of these results are doubtful; see the notes after them."], "at_300_k_w_per_m_k": 1.33, "along_x_y_and_z_at_300_k_w_per_m_k": [1.36, 1.28, 1.36], "by_temperature_w_per_m_k": {"100 K": 0.507, "150 K": 0.812, "200 K": 1.04, "250 K": 1.21, "300 K": 1.33, "400 K": 1.49, "500 K": 1.58, "600 K": 1.64}, "notes_on_the_results": {"cautions": ["In this cell, halving or doubling the Gaussian changes the value at 300 K by 11%.", "In this cell, halving or doubling the Gaussian changes the value at 100 K by 25%."]}}, "dielectric_response": {"method": "Perturbation theory in r²SCAN+rVV10 by our DFT code, on a shifted 2×2×2 mesh, with the ions' part from the harmonic modes at Γ. One soft mode can dominate that part in a cell.", "known_error": "These weren't checked against measurements, and defect levels in a quenched cell's gap can inflate them. In 16 cells the electronic constant was a median 7% above that of a method in VASP, and the static one 11%.", "electronic_dielectric_constant": 5.4, "static_dielectric_constant": 9.68, "mean_born_charges_e": {"C": -2.22, "N": -2.69, "Si": 2.95}}, "run_times": ["r²SCAN+rVV10 relaxation, perturbation theory with a field and Allen–Feldman sums in our DFT code (100 atoms): 721 s on 16 vCPUs (AMD EPYC)."]}